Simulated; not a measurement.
{"formula": "LaNiSi", "space_group": "I4_1md", "property": "vacancy", "of": {"defect": "Ni vacancy", "charge": 0}, "method": {"name": "r²SCAN supercell, relaxed in a fixed cell", "program": "dft", "known_error": "In 25 pure metals the vacancy's energy was 0.3 eV from the measured one on average and up to 1.1 eV off; no alloy or metallic compound was checked, and of magnetic compounds only two oxides, whose O vacancies were 0.3 and 0.9 eV too high."}, "notes": ["It is in a supercell of 54 atoms that repeats every 11.3 Å.", "In the compound the chemical potential of Ni is at most its element's, and wherever it is lower, the vacancy costs less by as much.", "The remaining notes are on the crystal's structure and ground state.", "A real form can lie above another if it is made at high pressure or temperature. DFT can also misrank two forms, as r²SCAN puts rutile above anatase, and hcp Co above bcc."], "caution": "The crystal's structure or ground state is in some doubt; see the notes after the results.", "structure": {"cell": {"a": 4.193, "c": 13.943}, "sites": [["La", "4a", 0, 0, 0], ["Ni", "4a", 0, 0, 0.4097], ["Si", "4a", 0, 0, 0.5793]], "relaxed_in": "r²SCAN", "starting_structure": "a calculated one from the Materials Project"}, "values": {"formation_energy_with_its_atom_put_in_its_element_eV": 1.16, "the_same_with_no_atom_moved_eV": 1.46, "element_as": "ferromagnetic fcc Ni (space group Fm-3m)", "change_of_net_moment_muB": 0.0}, "ground_state": {"method": "r²SCAN", "program": "dft", "energy_above_hull_meV_per_atom": 26, "magnetic_order": "none"}, "notes_on_the_results": {"notes": ["Relaxing moves the nearest atoms: 3 Si by 0.23 Å outwards.", "A learned potential (PET-OMat) gave DFT its first guess, and found no other low minimum by pushing the atoms around this vacancy.", "The remaining notes are on the crystal's structure and ground state.", "The crystal lies 26 meV per atom above another structure of this formula, one from Alexandria in space group P2_13."]}, "run_times": {"this_property": ["The learned potential PET-OMat, relaxations of a supercell with a vacancy (53 atoms, 1 defect position): 41 s on 16 vCPUs (AMD EPYC).", "r²SCAN relaxation in a fixed cell, 2 runs (16 k-points): 39 s (53 atoms, 5 steps) and 75 s (54 atoms, 4 steps) on 16 vCPUs (Intel Xeon).", "r²SCAN single point, 4 runs (53 atoms): from 28 s (16 k-points) to 3.5 min (5×5×5 k-mesh) on 16 vCPUs (Intel Xeon), summing to 7.0 min.", "r²SCAN single point, 2 runs (6 atoms): 8 s (144 k-points) and 23 s (1,125 k-points) on 4 vCPUs (Intel Xeon).", "Together these used 2.6 vCPU-hours.", "Its runs, timed or not, include those on the perfect crystal, but not any shared ones behind its element's energy."]}}